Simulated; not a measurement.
{"formula": "K2TiTe2S", "space_group": "C2/c", "property": "Bader charges", "method": {"name": "r²SCAN+rVV10, with Bader's analysis of the density", "program": "our DFT code", "known_error": "In our tests on over 100 crystals, our DFT code's and VASP's mean charges of an element differed by 0.01 e in the median, and by about 0.3 e at most, in perchlorates, where our DFT code's match a calculation with all the electrons."}, "notes": ["A Bader charge is not an oxidation state: in a salt it's usually smaller, and in an alloy it also counts how the atoms share the space.", "Our own script averages the atoms' charges, and gives any maximum of the density on a bond between two like atoms of a non-metal or metalloid to those atoms.", "The values leave out spin–orbit coupling.", "The remaining notes are on the crystal's structure and ground state.", "Without spin–orbit coupling, a narrow gap in r²SCAN+rVV10 of a compound of Sb, Te, Hg or Tl can be too wide as well as too narrow."], "structure": {"cell": {"a": 13.19, "b": 8.097, "c": 7.546, "beta": 100.89}, "sites": [["K", "8f", 0.1462, 0.1378, 0.1506], ["Ti", "4e", 0, 0.5957, 0.25], ["Te", "8f", 0.1393, 0.4437, 0.5058], ["S", "4e", 0, 0.8663, 0.25]], "relaxed_in": "r²SCAN+rVV10", "starting_structure": "a calculated one from the Open Quantum Materials Database"}, "values": {"mean_charges_e": {"K": 0.81, "Ti": 1.61, "Te": -1.05, "S": -1.13}, "mean_basin_volumes_Å3": {"K": 23.0, "Ti": 11.3, "Te": 50.4, "S": 39.6}}, "ground_state": {"method": "r²SCAN+rVV10", "program": "our DFT code", "energy_above_hull_meV_per_atom": 49, "magnetic_order": "none"}, "run_times": {"this_property": ["Our DFT code, r²SCAN+rVV10 single point with Bader charges (12 atoms, 5×5×5 k-mesh): 20 s on 16 vCPUs (Intel Xeon)."]}}